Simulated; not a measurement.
{"formula": "BiMg2O2(PO4)", "space_group": "Pnma", "property": "point defect", "of": {"defect": "Bi on Mg's site", "site": ["Mg", "4c", 0.4058, 0.25, 0.7984]}, "method": {"name": "DD-RSH-CAM supercell at one k-point, with the atoms held where r²SCAN left them after a search in PBEsol, and corrected for its size", "program": "VASP 6.6.1, with our DFT code for the band gap and the permittivities, and pydefect 0.10.1 for the correction"}, "notes": ["Each charge's spin was chosen at a k-point that splits degenerate levels, and in PBEsol unless another came close there, so a higher one may be the true one. Only the nearest neighbours are listed, so longer bonds may be left out.", "The remaining notes are on the crystal's structure and ground state.", "With spin–orbit coupling a gap in r²SCAN is usually too narrow, so it needn't be nearer the real one than the gap without."], "caution": "Some of these results are doubtful; see the notes after them.", "structure": {"cell": {"a": 11.901, "b": 5.286, "c": 7.808}, "sites": [["Bi", "4c", 0.0971, 0.25, 0.0088], ["Mg", "4c", 0.4011, 0.25, 0.1906], ["Mg", "4c", 0.4058, 0.25, 0.7984], ["P", "4c", 0.1983, 0.25, 0.4823], ["O", "4c", 0.2551, 0.25, 0.3068], ["O", "4c", 0.284, 0.25, 0.6274], ["O", "8d", 0.0045, 0.5019, 0.8281], ["O", "8d", 0.1245, 0.0077, 0.4946]], "relaxed_in": "r²SCAN", "starting_structure": "a calculated one from the Materials Project"}, "values": {"host_band_gap_eV": 6.56, "stable_charges": [1, -1, -3], "further_charges_may_be_stable": true, "transition_levels": [{"charges": "+1/-1", "above_valence_band_eV": 5.16, "below_conduction_band_eV": 1.4}, {"charges": "-1/-3", "above_valence_band_eV": 6.25, "below_conduction_band_eV": 0.31}]}, "ground_state": {"method": "r²SCAN", "program": "our DFT code", "energy_above_hull_meV_per_atom": 0, "magnetic_order": "none"}, "notes_on_the_results": {"notes": ["Charges from +3 to −3 were calculated, in a supercell of 80 atoms whose images lie 9.4 Å apart. There, at one mean-value k-point, away from Γ, VASP relaxed 28 defect structures with PBEsol, and then, with r²SCAN, the best at each charge that the defect held. A relaxation stops, often at its first step in the second functional, once it is predicted to gain under 4 meV more in the first or 8 meV in the second, and that gain is counted. One that runs out of steps may have up to 50 meV left. The size correction (after Kumagai and Oba) uses a static permittivity of 7.6 to 16.2 by axis. Of two sites it is on the one that is lowest at a charge of +3, by 0.93 eV in PBEsol. Its other charges were started only there, and on another site its levels may differ.", "VASP then ran DD-RSH-CAM on five of the defect's structures and on the perfect cell, with the atoms held. Those are the states that were stable in r²SCAN or might become so, and the hybrid hasn't tested any other charge. The valence-band top is the perfect cell's highest level, moved by r²SCAN's step from its k-point to the true top, and the gap of 6.6 eV is DD-RSH-CAM's by our DFT code. These values leave out spin–orbit coupling, which narrows the ground state's gap by 0.45 eV. DD-RSH-CAM's share of exact exchange falls from 100% at short range to 30% at long range, which is the inverse of the crystal's electronic permittivity, and is half way between at 0.3 Å.", "As the Fermi level rises through the gap, the defect's charge goes from +1 to −1, then −3. (+1/−1) lies 5.16 eV above the valence-band top and 1.40 eV below the conduction-band bottom. It takes more than one electron at once, but there the charge 0 lies 0.08 eV higher, so near that a negative U isn't shown. (−1/−3) lies 6.25 eV above the valence-band top and 0.31 eV below the conduction-band bottom. It takes more than one electron at once, but there the charge −2 lies 0.10 eV higher, so near that a negative U isn't shown.", "Counting from the valence-band top, the study from r²SCAN's energies, in HSE06's gap of 5.1 eV, has (+1/−1) at 4.14 eV. That puts (+1/−1) 0.94 eV below HSE06's conduction-band bottom.", "At a charge of +1, it has 5 O at 2.19 to 2.48 Å, where Mg had 5 O at 1.97 to 2.08 Å. At a charge of −1, it has 5 O at 2.25 to 2.62 Å, where Mg had 5 O at 1.97 to 2.08 Å (of which 2 O are now 2.75 Å away), and lies 0.8 Å off the site, and one O atom has moved 0.8 Å off its site. At a charge of −3, with two unpaired electrons and 64% of the atoms' spin on two Bi, it has 2 O at 2.30 to 2.41 Å, where Mg had 5 O at 1.97 to 2.08 Å (of which 3 O are now 2.84 to 2.97 Å away), and lies 0.9 Å off the site, and 3 O atoms have moved 0.7 to 1.0 Å off their sites.", "At a charge of −3, DD-RSH-CAM leaves a force of 0.8 eV/Å, net of any in the perfect cell, on an atom, so that state might gain up to some tenths of an eV by relaxing.", "In the study in r²SCAN, the last electron at a charge of −3 is bound hardly more deeply, if at all, than one that traps itself in the perfect crystal, which gains 0.45 eV with its self-interaction avoided. So it may belong or pass to the host, and that charge may not be stable. In our tests on nine oxides of Zn, Cd or main-group metals, DD-RSH-CAM's gap was always wider than the measured one, by 0.7 eV on average. So this gap may be too wide, and levels may lie nearer one edge or both than is given.", "The remaining notes are on the crystal's structure and ground state.", "The ground state's band edges weren't searched for again with spin–orbit coupling, so its gap with that may be too wide.", "Without spin–orbit coupling, a wide gap in r²SCAN of an oxide of Bi is typically within about 10% of the measured edge of absorption."], "on_the_method": {"known_error": "This sort of defect wasn't checked systematically, but donors' levels deeper than 0.1 eV were 0.4 eV from measured ones on average, and anion vacancies' 0.2 eV."}}, "run_times": {"this_property": ["Our DFT code, r²SCAN DFPT permittivity and Born charges with their ground state (40 atoms, 24 k-points, further k-points of its own for the field's response): 60 s on 16 vCPUs (AMD EPYC).", "Our DFT code, RPA@r²SCAN dielectric matrix at one q-point with its ground state (40 atoms, 2 k-points, 2,049 empty bands, 150 eV screening cutoff): 2.9 min on 16 vCPUs (Intel Xeon).", "Our DFT code, DD-RSH-CAM single point (40 atoms, 18 k-points): 2.9 min on 16 vCPUs (Intel Xeon).", "Our DFT code, DD-RSH-CAM's screened stand-in single point with band energies (40 atoms, 18 k-points, bands at 3 k-points): 4.4 min on 16 vCPUs (Intel Xeon).", "Our DFT code, r²SCAN single point (40 atoms, 24 k-points): 18 s on 4 vCPUs (AMD EPYC).", "Our DFT code, HSE06 single point with band energies (40 atoms, 18 k-points, bands at 3 k-points): 3.0 min on 16 vCPUs (AMD EPYC).", "Our DFT code, r²SCAN single point with band energies (40 atoms, 54 k-points, bands at 4 k-points): 22 s on 16 vCPUs (Intel Xeon).", "Our DFT code, r²SCAN DFPT Γ-point phonons, permittivity and Born charges with their ground state (40 atoms, 24 k-points, further k-points of its own for the field's response): 3.3 min on 16 vCPUs (AMD EPYC).", "pydefect, finite-size charge corrections, 34 runs: 2 to 3 s each on 4 vCPUs, summing to 70 s.", "Its runs, timed or not, include those on the perfect crystal, and the semilocal search for the defect's structures."]}}